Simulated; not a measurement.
{"formula": "LiTl2PaS4", "space_group": "P2/m", "property": "relaxed structure and formation energy", "method": {"name": "r²SCAN+rVV10", "program": "dft", "known_error": "On compounds of Pa to Cm in our tests, with or without rVV10, it missed over 50 measured formation enthalpies by 0.07 to 0.08 eV per atom and 147 volumes by 2.2% on average. Its competing phases and elements may have used any of our builds. Put on one zero, their energies agreed within 0.13 meV per atom in nine of ten, but about one magnetic run in fifty ended in another state."}, "notes": ["A learned potential took the relaxation's first steps, and DFT finished it. No distortion of lower symmetry was looked for, except any that an order of spins or orbitals brings, so the crystal may be unstable against one.", "The values with spin–orbit coupling rest on a further run, with no atom moved. All the others leave it out. With Pa to Cm we haven't tested the coupling's effect on the formation energy against measurement, and it can differ much between functionals and between programs.", "The hull is built from a list of measured and predicted phases of these elements, in the same method. Most of those were relaxed by a learned potential and then loosely by DFT, which in a few left the potential's cell as it was.", "In our tests the cohesive energies of Th to Cm missed by up to 1 eV per atom.", "Without spin–orbit coupling, which lowers free atoms of Tl, Pb, Bi and Po, the cohesive energy is too high.", "A label such as Tl1 counts that element's sites, in the structure's order.", "The formation energy is relative to bcc Li, hcp Tl, tetragonal Pa and orthorhombic S₈.", "Our list of phases has no other structure of this formula, so none was compared.", "Few compounds of Pa have been made, so a missing competing phase is likelier than usual.", "Protactinium has no stable isotope, so this crystal is radioactive.", "Without spin–orbit coupling, a narrow gap in r²SCAN+rVV10 of a compound of Sb, Te, Hg or Tl can be too wide as well as too narrow.", "With spin–orbit coupling a gap in r²SCAN+rVV10 is usually too narrow, so it needn't be nearer the real one than the gap without."], "structure": {"cell": {"a": 6.518, "b": 4.062, "c": 7.757, "beta": 106.9}, "sites": [["Li", "1a", 0, 0, 0], ["Tl", "1f", 0, 0.5, 0.5], ["Tl", "1g", 0.5, 0, 0.5], ["Pa", "1e", 0.5, 0.5, 0], ["S", "2m", 0.2691, 0, 0.8059], ["S", "2n", 0.2505, 0.5, 0.1986]], "relaxed_in": "r²SCAN+rVV10", "before_relaxation": {"source": "a calculated one from the Alexandria database", "space_group": "P2/m", "cell": {"a": 6.643, "b": 4.106, "c": 7.793, "beta": 106.76}, "sites": [["Li", "1a", 0, 0, 0], ["Tl", "1f", 0, 0.5, 0.5], ["Tl", "1g", 0.5, 0, 0.5], ["Pa", "1e", 0.5, 0.5, 0], ["S", "2m", 0.2737, 0, 0.8087], ["S", "2n", 0.2523, 0.5, 0.197]]}}, "values": {"formation_energy_eV_per_atom": -1.26, "energy_above_hull_meV_per_atom": 0, "cohesive_energy_eV_per_atom": 4.45, "band_gap_eV": 1.16, "gap_is_direct": false, "least_direct_gap_eV": 1.54, "density_g_per_cm3": 6.55, "volume_Å3_per_atom": 24.56, "magnetic_order": "none", "formation_energy_with_spin_orbit_eV_per_atom": -1.229, "band_gap_with_spin_orbit_eV": 0.94, "least_direct_gap_with_spin_orbit_eV": 1.37, "dimensions_of_bonding": 3, "is_polar": false, "nearest_neighbours_Å": {"Pa–S": 2.54, "Li–S": 2.62, "Tl–S": 3.16}, "neighbours": {"Li": "6 S (2 at 2.62 and 4 at 2.78 Å) [LiS₆ octahedron, angles 86 to 94°]", "Tl1": "6 S (2 at 3.22 and 4 at 3.23 Å) [TlS₆ octahedron, angles 75 to 105°]", "Tl2": "6 S (2 at 3.16 and 4 at 3.17 Å)", "Pa": "6 S (2 at 2.54 and 4 at 2.71 Å) [PaS₆ octahedron, angles 83 to 97°]", "S1": "1 Li at 2.62 Å, 2 Pa at 2.71 Å and 3 Tl (1 at 3.16 and 2 at 3.23 Å)", "S2": "1 Pa at 2.54 Å, 2 Li at 2.78 Å and 3 Tl (2 at 3.17 and 1 at 3.22 Å)"}, "shortest_distances_of_other_pairs_Å": {"Li–Pa": 3.84, "Tl–Tl": 3.84}, "lowest_mixture_of_other_formulas": [{"formula": "Tl3PaS4", "space_group": "Cmmm", "share_of_atoms": 0.667, "formation_energy_eV_per_atom": -1.038, "structure_is_from": "OQMD"}, {"formula": "Li3PaS4", "space_group": "P2/c", "share_of_atoms": 0.333, "formation_energy_eV_per_atom": -1.688, "structure_is_from": "Alexandria"}], "energy_above_that_mixture_meV_per_atom": -5}, "notes_on_the_results": {"notes": ["Through its 6 S, Li shares edges with 2 Li, 6 Tl and 4 Pa, and corners with 6 Tl. Through its 6 S, Tl1 shares edges with 4 Li, 6 Tl and 2 Pa, and corners with 6 Pa. Through its 6 S, Tl2 shares edges with 2 Li, 6 Tl and 4 Pa, and corners with 6 Li. Through its 6 S, Pa shares edges with 4 Li, 6 Tl and 2 Pa, and corners with 6 Tl.", "No moments survive from a start with parallel spins.", "The band gap is indirect, from the zone-boundary point k = (0, 0, 0.5) to a point near k = (0.49, 0.41, −0.51). The least direct gap lies at the zone-boundary point k = (0, 0, 0.5). Here k is in the reciprocal axes of the conventional cell."]}, "run_times": {"relaxation_and_ground_state": ["The learned potential PET-MAD, first guess at the structure, which DFT may not use (8 atoms): 17 s on 4 vCPUs (AMD EPYC).", "r²SCAN+rVV10 single point, 2 runs (8 atoms): 10 s (36 k-points) and 16 s (50 k-points, spin-polarised) on 4 vCPUs (Intel Xeon).", "r²SCAN+rVV10 relaxation (8 atoms, 50 k-points, 8 steps): 40 s on 4 vCPUs (Intel Xeon).", "r²SCAN+rVV10 relaxation (8 atoms, 200 k-points, 5 steps): 14 s on 16 vCPUs (Intel Xeon).", "r²SCAN+rVV10 single point with band energies (8 atoms, 50 k-points, bands at 121 k-points): 4 s on 16 vCPUs (AMD EPYC).", "r²SCAN+rVV10 single point with band energies, 2 runs (8 atoms, 50 k-points): 6 s (bands at 37 k-points) and 6 s (bands at 15 k-points) on 4 vCPUs (AMD EPYC).", "r²SCAN+rVV10+SOC single point with band energies, 2 runs (8 atoms, 36 k-points): 4 s (bands at 15 k-points) and 7 s (with a search for the band edges over many further k-points) on 16 vCPUs.", "Together these used 14 vCPU-minutes."]}}